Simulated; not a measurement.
{"formula": "TaCo2Pd", "space_group": "P4/mmm", "property": "magnetic ground state among collinear orders", "method": {"name": "r²SCAN", "program": "dft", "known_error": "On metals of V to Ni other than oxides and halides in our tests, it told rightly whether a magnet has a net moment or is an antiferromagnet in 82 of 96, made strong magnets' net moments 14% too large on average, and gave moments to 13 of 22 that have no magnetic order. Its competing phases and elements may have used any of our builds. Put on one zero, their energies agreed within 0.13 meV per atom in nine of ten, but about one magnetic run in fifty ended in another state."}, "notes": ["The moments are spins alone, and a site's is that within a sphere whose radius is about 0.4 of its atom's shortest bond.", "The values with spin–orbit coupling rest on a further run, with no atom moved and the spins started along c. All the others leave it out.", "Moments that are too large can reverse the polarisation's sign, as they do in iron.", "r²SCAN puts the magnetic metals Cr, Fe and Co too low in energy beside many of their compounds, so one that has been made can seem unstable, most of all where that element is among its competing phases.", "In our tests r²SCAN made most magnetic metals' net moments too large, a few by over half. A weak moment can be several times too large, and even a large one may not be real."], "caution": "Some of these results are doubtful; see the notes after them.", "structure": {"cell": {"a": 3.807, "c": 3.58}, "sites": [["Ta", "1a", 0, 0, 0], ["Co", "2e", 0, 0.5, 0.5], ["Pd", "1c", 0.5, 0.5, 0]], "relaxed_in": "r²SCAN", "starting_structure": "a calculated one from the Alexandria database"}, "values": {"magnetic_order": "ferromagnetic", "kind_of_order_is_decided_in_this_method": true, "net_moment_μB_per_formula_unit": 0.89, "magnetisation_T": 0.2, "site_moments_μB": {"Ta": -0.3, "Co": 0.78}, "spin_polarisation_at_fermi_level_percent": -83, "with_spin_orbit": {"sizes_of_spin_moments_μB": {"Ta": 0.29, "Co": 0.78}, "net_spin_moment_μB_per_formula_unit": 0.91}, "without_it_on_the_same_k_points": {"sizes_of_spin_moments_μB": {"Ta": 0.29, "Co": 0.78}, "net_spin_moment_μB_per_formula_unit": 0.89}, "list_of_orders": [{"order": "parallel spins", "energy_meV_per_magnetic_atom": 0}, {"order": "spins opposed in half of the Co–Co pairs at 2.69 Å, none at 3.58 Å and half at 3.81 Å (0.1 μB on Ta)", "energy_meV_per_magnetic_atom": 44}, {"order": "spins opposed in half of the Co–Co pairs at 2.69 Å, none at 3.58 Å and all at 3.81 Å (no moment on Ta and 1.1 μB on Co)", "energy_meV_per_magnetic_atom": 55}]}, "ground_state": {"method": "r²SCAN", "program": "dft", "energy_above_hull_meV_per_atom": 87}, "notes_on_the_results": {"notes": ["By their coarse meshes of k-points, the list's energies can be several meV off.", "The polarisation is averaged over about 0.1 eV, and is negative since it favours the minority spin.", "The opposed moments on Ta are too small to count in the order's name, and over 0.5 μB they would make it ferrimagnetic.", "This is the lowest state found from nine collinear starts. The list's distances and energies, per Co, are from rougher runs with fewer k-points, on the structure relaxed from parallel spins. With the two compared states relaxed and with the full k-points, the best other state of short period (spins opposed in half of the Co–Co pairs at 2.69 Å, none at 3.58 Å and all at 3.81 Å) lies 52 meV per Co higher. An order that turns over less often, as with two layers up and two down, or unevenly, as with one spin in four, lies closer to parallel spins, at +41 meV per Co with the full k-points, but isn't counted as the best other state. The list leaves out further states, from +67 up."]}}